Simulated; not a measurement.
{"formula": "Zr3SnO4F6", "space_group": "Fm-3m", "property": "shifts of the vibrations at Γ with pressure", "method": {"name": "harmonic modes at Γ, from force constants by perturbation theory in r²SCAN, in cells with 2% less and more volume, with the shape and atoms relaxed", "program": "The DFT code, with our own scripts for the modes and their slopes", "known_error": "In our tests on 14 insulators without moments, half of 62 measured slopes, all under 10 cm⁻¹ per GPa, were met within 0.4, and nine in ten within 1.1."}, "notes": ["A Grüneisen parameter is −d ln ν/d ln V, and a slope is that times the frequency over the bulk modulus, both at zero pressure and 0 K.", "A line whose frequency is imaginary or zero is given no shift.", "Under 50 cm⁻¹ neither a Grüneisen parameter nor a slope counts as a value, since a small error in the forces can change them much.", "In our tests, two codes' Grüneisen parameters differed by up to 0.15 for lines above 170 cm⁻¹, and mostly by up to 0.4 for those from 90 to 150, and none under 90 was compared. For a line near 90 cm⁻¹ that pressure softens fast, they were −5.9 and −4.4.", "Polar modes are taken at their transverse frequencies.", "A negative frequency is an imaginary one.", "The values leave out spin–orbit coupling.", "The remaining notes are on the crystal's structure and ground state.", "The gap in r²SCAN is typically 20 to 30% too narrow, by our tests."], "caution": "Some of these results are doubtful; see the notes after them.", "structure": {"cell": {"a": 10.917}, "sites": [["Zr", "24e", 0.2764, 0, 0], ["Sn", "8c", 0.25, 0.25, 0.25], ["O", "32f", 0.3831, 0.3831, 0.3831], ["F", "48h", 0, 0.1639, 0.1639]], "relaxed_in": "r²SCAN", "starting_structure": "a guess, made by putting other elements into another crystal's structure, and relaxing or resizing it with learned potentials"}, "values": {"highest_mode_slope_cm-1_per_GPa": null, "highest_mode_gruneisen_parameter": null, "least_gruneisen_parameter_of_modes_from_50_cm-1": null, "modes": [{"frequency_cm-1": -22, "symmetry": "T2g", "allowed_in": "Raman", "gruneisen_parameter": null, "slope_cm-1_per_GPa": null, "kinetic_energy_and_motion": "Sn 95%"}, {"frequency_cm-1": 34, "symmetry": "T1u", "allowed_in": "infrared", "gruneisen_parameter": null, "slope_cm-1_per_GPa": null, "kinetic_energy_and_motion": "Sn 75%"}, {"frequency_cm-1": 123, "symmetry": "T1g", "allowed_in": "neither Raman nor infrared", "gruneisen_parameter": null, "slope_cm-1_per_GPa": null, "kinetic_energy_and_motion": "Zr 61%, F 35%"}, {"frequency_cm-1": 149, "symmetry": "T2u", "allowed_in": "neither Raman nor infrared", "gruneisen_parameter": null, "slope_cm-1_per_GPa": null, "kinetic_energy_and_motion": "F 89%"}, {"frequency_cm-1": 174, "symmetry": "Eg", "allowed_in": "Raman", "gruneisen_parameter": null, "slope_cm-1_per_GPa": null, "kinetic_energy_and_motion": "Zr 96%"}, {"frequency_cm-1": 178, "symmetry": "Eu", "allowed_in": "neither Raman nor infrared", "gruneisen_parameter": null, "slope_cm-1_per_GPa": null, "kinetic_energy_and_motion": "F 93%"}, {"frequency_cm-1": 185, "symmetry": "T2g", "allowed_in": "Raman", "gruneisen_parameter": null, "slope_cm-1_per_GPa": null, "kinetic_energy_and_motion": "O 69%, Zr 28%"}, {"frequency_cm-1": 198, "symmetry": "T1g", "allowed_in": "neither Raman nor infrared", "gruneisen_parameter": null, "slope_cm-1_per_GPa": null, "kinetic_energy_and_motion": "F 67%, Zr 30%"}, {"frequency_cm-1": 203, "symmetry": "T1u", "allowed_in": "infrared", "gruneisen_parameter": null, "slope_cm-1_per_GPa": null, "kinetic_energy_and_motion": "F 63%, Zr 36%"}, {"frequency_cm-1": 220, "symmetry": "T2u", "allowed_in": "neither Raman nor infrared", "gruneisen_parameter": null, "slope_cm-1_per_GPa": null, "kinetic_energy_and_motion": "Zr 88%"}, {"frequency_cm-1": 222, "symmetry": "T2g", "allowed_in": "Raman", "gruneisen_parameter": null, "slope_cm-1_per_GPa": null, "kinetic_energy_and_motion": "F 86%"}, {"frequency_cm-1": 222, "symmetry": "Eg", "allowed_in": "Raman", "gruneisen_parameter": null, "slope_cm-1_per_GPa": null, "kinetic_energy_and_motion": "F 97%"}, {"frequency_cm-1": 293, "symmetry": "A2u", "allowed_in": "neither Raman nor infrared", "gruneisen_parameter": null, "slope_cm-1_per_GPa": null, "kinetic_energy_and_motion": "O 62%, F 38%"}, {"frequency_cm-1": 303, "symmetry": "T1u", "allowed_in": "infrared", "gruneisen_parameter": null, "slope_cm-1_per_GPa": null, "kinetic_energy_and_motion": "F 63%, Zr 34%"}, {"frequency_cm-1": 309, "symmetry": "A1g", "allowed_in": "Raman", "gruneisen_parameter": null, "slope_cm-1_per_GPa": null, "kinetic_energy_and_motion": "Zr 61%, F 35%"}, {"frequency_cm-1": 328, "symmetry": "A2g", "allowed_in": "neither Raman nor infrared", "gruneisen_parameter": null, "slope_cm-1_per_GPa": null, "kinetic_energy_and_motion": "F 100%; stretches Zr–F"}, {"frequency_cm-1": 329, "symmetry": "T1u", "allowed_in": "infrared", "gruneisen_parameter": null, "slope_cm-1_per_GPa": null, "kinetic_energy_and_motion": "F 42%, Zr 30%, O 27%"}, {"frequency_cm-1": 349, "symmetry": "T2g", "allowed_in": "Raman", "gruneisen_parameter": null, "slope_cm-1_per_GPa": null, "kinetic_energy_and_motion": "F 98%"}, {"frequency_cm-1": 363, "symmetry": "T2u", "allowed_in": "neither Raman nor infrared", "gruneisen_parameter": null, "slope_cm-1_per_GPa": null, "kinetic_energy_and_motion": "F 94%; stretches Zr–F"}, {"frequency_cm-1": 368, "symmetry": "T1u", "allowed_in": "infrared", "gruneisen_parameter": null, "slope_cm-1_per_GPa": null, "kinetic_energy_and_motion": "Zr 40%, O 36%, F 22%; stretches Zr–O and Zr–F"}, {"frequency_cm-1": 370, "symmetry": "A1g", "allowed_in": "Raman", "gruneisen_parameter": null, "slope_cm-1_per_GPa": null, "kinetic_energy_and_motion": "F 62%, Zr 37%"}, {"frequency_cm-1": 380, "symmetry": "T2g", "allowed_in": "Raman", "gruneisen_parameter": null, "slope_cm-1_per_GPa": null, "kinetic_energy_and_motion": "Zr 56%, O 28%"}, {"frequency_cm-1": 383, "symmetry": "T1g", "allowed_in": "neither Raman nor infrared", "gruneisen_parameter": null, "slope_cm-1_per_GPa": null, "kinetic_energy_and_motion": "O 54%, F 45%; stretches Zr–O and Zr–F"}, {"frequency_cm-1": 404, "symmetry": "Eu", "allowed_in": "neither Raman nor infrared", "gruneisen_parameter": null, "slope_cm-1_per_GPa": null, "kinetic_energy_and_motion": "O 93%; stretches Zr–O"}, {"frequency_cm-1": 425, "symmetry": "A2u", "allowed_in": "neither Raman nor infrared", "gruneisen_parameter": null, "slope_cm-1_per_GPa": null, "kinetic_energy_and_motion": "F 62%, O 38%"}, {"frequency_cm-1": 428, "symmetry": "T1g", "allowed_in": "neither Raman nor infrared", "gruneisen_parameter": null, "slope_cm-1_per_GPa": null, "kinetic_energy_and_motion": "F 53%, O 40%; stretches Zr–F"}, {"frequency_cm-1": 431, "symmetry": "Eg", "allowed_in": "Raman", "gruneisen_parameter": null, "slope_cm-1_per_GPa": null, "kinetic_energy_and_motion": "F 89%; stretches Zr–F"}, {"frequency_cm-1": 453, "symmetry": "T1u", "allowed_in": "infrared", "gruneisen_parameter": null, "slope_cm-1_per_GPa": null, "kinetic_energy_and_motion": "F 56%, O 43%; stretches Zr–F"}, {"frequency_cm-1": 531, "symmetry": "T2g", "allowed_in": "Raman", "gruneisen_parameter": null, "slope_cm-1_per_GPa": null, "kinetic_energy_and_motion": "O 97%; stretches Zr–O"}, {"frequency_cm-1": 537, "symmetry": "A1g", "allowed_in": "Raman", "gruneisen_parameter": null, "slope_cm-1_per_GPa": null, "kinetic_energy_and_motion": "O 96%"}, {"frequency_cm-1": 560, "symmetry": "T2u", "allowed_in": "neither Raman nor infrared", "gruneisen_parameter": null, "slope_cm-1_per_GPa": null, "kinetic_energy_and_motion": "O 95%; stretches Zr–O"}, {"frequency_cm-1": 610, "symmetry": "T1u", "allowed_in": "infrared", "gruneisen_parameter": null, "slope_cm-1_per_GPa": null, "kinetic_energy_and_motion": "O 76%, F 22%; stretches Zr–O"}, {"frequency_cm-1": 660, "symmetry": "Eg", "allowed_in": "Raman", "gruneisen_parameter": null, "slope_cm-1_per_GPa": null, "kinetic_energy_and_motion": "O 86%; stretches Zr–O"}], "bulk_modulus_GPa": 174}, "ground_state": {"method": "r²SCAN", "program": "dft", "energy_above_hull_meV_per_atom": 0, "magnetic_order": "none"}, "notes_on_the_results": {"notes": ["The line at 34 cm⁻¹ would turn imaginary within the range of volume, so its slope holds only close to the relaxed crystal.", "An imaginary frequency means that in r²SCAN the crystal would distort along that vibration. Moving the atoms along the vibration at 22i cm⁻¹ would lower the space group to R-3m or Immm, or further, depending on how its components are combined.", "No shift counts as a value, since the structure is unstable as calculated.", "Its harmonic spectrum, by frozen waves, has a mode of 87i cm⁻¹ at X, so the crystal may distort at 0 K, and all of this is for the undistorted structure."]}, "run_times": {"this_property": ["r²SCAN relaxation in a fixed cell, 3 runs (28 atoms, 5×5×5 k-mesh): from 7 s (1 step) to 15 s (4 steps) on 16 vCPUs (AMD EPYC), summing to 36 s.", "r²SCAN DFPT Γ-point phonons with their ground state, 3 runs (28 atoms, 3×3×3 k-mesh): 38 to 48 s each on 16 vCPUs (Intel Xeon), summing to 2.2 min.", "Together these used 45 vCPU-minutes."]}}